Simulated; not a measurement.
{"formula": "Sr2CuAl", "space_group": "R3m", "property": "relaxed structure and formation energy", "method": {"name": "r²SCAN+rVV10", "program": "dft", "known_error": "On layered crystals in our tests, it missed measured formation enthalpies by 0.08 eV per atom and volumes by 1.9% on average. Its competing phases and elements may have used any of our builds. Put on one zero, their energies agreed within 0.13 meV per atom in nine of ten, but about one magnetic run in fifty ended in another state."}, "notes": ["A learned potential took the relaxation's first steps, and DFT finished it. No distortion of lower symmetry was looked for, except any that an order of spins or orbitals brings, so the crystal may be unstable against one.", "The hull is built from a list of measured and predicted phases of these elements, in the same method. Most of those were relaxed by a learned potential and then loosely by DFT, which in a few left the potential's cell as it was.", "In our tests the cohesive energies of 22 transition metals missed by 0.4 eV per atom on average, and a compound carries its elements' errors in proportion.", "The states at the Fermi level are averaged over about 0.1 eV.", "A label such as Sr1 counts that element's sites, in the structure's order.", "The formation energy is relative to fcc Sr (ferromagnetic in r²SCAN+rVV10, unlike the real metal; the moments lower that metal by about 8 meV per Sr atom), fcc Cu and fcc Al.", "Our list of phases has no other structure of this formula, so none was compared."], "caution": "Some of these results are doubtful; see the notes after them.", "values": {"formation_energy_eV_per_atom": -0.122, "energy_above_hull_meV_per_atom": 69, "cohesive_energy_eV_per_atom": 3.06, "band_gap_eV": 0.0, "states_at_fermi_level_per_eV_per_atom": 0.69, "unenhanced_sommerfeld_coefficient_mJ_per_K2_per_mol_of_atoms": 1.63, "density_g_per_cm3": 3.27, "volume_Å3_per_atom": 33.72, "magnetic_order": "ferromagnetic", "kind_of_order_is_decided_in_this_method": false, "net_moment_μB_per_formula_unit": 0.3, "dimensions_of_bonding": 2, "is_polar": true, "nearest_neighbours_Å": {"Cu–Al": 2.54, "Sr–Cu": 3.29, "Sr–Al": 3.3}, "neighbours": {"Sr1": "3 Cu at 3.29 Å and 3 Al at 3.30 Å", "Sr2": "3 Al at 3.30 Å and 3 Cu at 3.30 Å", "Cu": "3 Al at 2.54 Å and 6 Sr (3 at 3.29 and 3 at 3.30 Å)", "Al": "3 Cu at 2.54 Å and 6 Sr at 3.30 Å"}, "lowest_mixture_of_other_formulas": [{"formula": "SrCu7Al6", "space_group": "Cmcm", "share_of_atoms": 0.5, "formation_energy_eV_per_atom": -0.345, "structure_is_by_analogy": true}, {"formula": "Sr", "share_of_atoms": 0.423}, {"formula": "Sr8Al7", "space_group": "P2_13", "share_of_atoms": 0.076, "formation_energy_eV_per_atom": -0.245, "structure_is_from": "the Materials Project"}], "energy_above_that_mixture_meV_per_atom": 69}, "structure": {"cell": {"a": 4.396, "c": 24.184}, "sites": [["Sr", "3a", 0, 0, 0], ["Sr", "3a", 0, 0, 0.174], ["Cu", "3a", 0, 0, 0.4201], ["Al", "3a", 0, 0, 0.7536]], "relaxed_in": "r²SCAN+rVV10", "before_relaxation": {"source": "a calculated one from the Alexandria database", "space_group": "R3m", "cell": {"a": 4.399, "c": 24.556}, "sites": [["Sr", "3a", 0, 0, 0], ["Sr", "3a", 0, 0, 0.175], ["Cu", "3a", 0, 0, 0.4206], ["Al", "3a", 0, 0, 0.7542]]}}, "notes_on_the_results": {"notes": ["The strongest bonds, judged by their lengths, form layers, and the shortest contact between those is Sr–Sr at 4.61 Å.", "The relaxed crystal is itself among the listed phases, one from Alexandria.", "The magnetic order is undecided, since no order with opposed spins was tried. DFT often gives a metal weak moments that the real one lacks, so this one's may not be real."]}, "run_times": {"relaxation_and_ground_state": ["The learned potential PET-MAD, first guess at the structure, which DFT may not use (4 atoms): 9 s on 4 vCPUs (Intel Xeon).", "r²SCAN+rVV10 single point, 4 runs (4 atoms): from 7 s (256 k-points, light settings) to 28 s (75 k-points, spin-polarised) on 4 vCPUs (AMD EPYC), summing to 68 s.", "r²SCAN+rVV10 relaxation, 3 runs (4 atoms): from 16 s (338 k-points, spin-polarised, 5 steps) to 52 s (1,728 k-points, spin-polarised, 4 steps) on 16 vCPUs (AMD EPYC), summing to 86 s.", "r²SCAN+rVV10 single point with band energies (4 atoms, 1,728 k-points, bands at 180 k-points, spin-polarised): 37 s on 16 vCPUs (AMD EPYC).", "Together these used 38 vCPU-minutes."]}}